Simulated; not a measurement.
{"formula": "CaZnGa", "space_group": "P-6m2", "property": "optical response and colour of a metal", "method": {"name": "r²SCAN", "program": "dft", "known_error": "In our tests on 21 metals, its reflectance near 633 nm missed the measured one by 4 percentage points in the median, but by 19 to 28 in copper, TiN and AuAl₂, and in an earlier test by 38 in VN."}, "notes": ["The spectrum is that of independent particles, without local fields or spin–orbit coupling. The free electrons' damping isn't calculated, but taken as 0.1 eV. The transitions between bands are smeared by 0.1 eV, and their lifetimes, which would smooth peaks and dips, are left out.", "The lowest plasmon is taken as the first energy at which ε₁ rises through zero with an ε₂ under 2, or under 5 if that zero is sharp. The strongest peak of energy loss can lie far higher."], "caution": "The crystal's structure or ground state is in some doubt; see the notes after the results.", "structure": {"cell": {"a": 4.46, "c": 3.681}, "sites": [["Ca", "1a", 0, 0, 0], ["Zn", "1d", "1/3", "2/3", 0.5], ["Ga", "1f", "2/3", "1/3", 0.5]], "relaxed_in": "r²SCAN", "starting_structure": "a calculated one from the Alexandria database"}, "values": {"unscreened_plasma_energy_of_free_electrons_eV": 5.61, "least_unscreened_plasma_energy_over_polarisations_eV": 4.28, "polarisation_of_plasmon_and_onset": "along c", "lowest_plasmon_eV": 5.11, "interband_onset_eV": null, "reflectance_percent": {"450 nm": 45, "550 nm": 60, "633 nm": 73, "650 nm": 73}, "permittivity_at_633_nm": {"ε1": -9.3, "ε2": 22}, "interband_ε2": {"0.5 eV": 6.2, "0.75 eV": 15, "1 eV": 20, "1.25 eV": 13, "1.5 eV": 22, "2 eV": 19, "3 eV": 7.3, "5 eV": 5.0}, "plasmonic_quality_−ε1/ε2_at_633_nm": 0.43, "colour_CIELAB": {"L*": 83, "a*": 3, "b*": 16, "C*": 16}, "sunlight_absorbed_by_an_opaque_piece_percent": 35, "daylight_through_a_10_nm_film_percent": 40, "width_of_hyperbolic_range_eV": 0.0, "absorption_of_a_small_sphere_in_water_um2_per_um3": {"400 to 700 nm": 28, "700 to 1350 nm": 3.5}, "mean_interband_ε2_from_800_to_2500_nm": 16}, "ground_state": {"method": "r²SCAN", "program": "dft", "energy_above_hull_meV_per_atom": 23, "magnetic_order": "none"}, "notes_on_the_results": {"notes": ["A reflectance is a flat surface's at normal incidence, and the colour is that of its mirror reflection in daylight. They and ε are means over polarisations. The film is free-standing, and the sunlight is AM1.5G. The sphere is far smaller than the wavelength, and a value for a range is a mean over photon energy.", "The crystal is so anisotropic that the film is calculated from the whole tensor of ε, and not from its mean. The film's value is the daylight that passes through flat grains which are much wider than the wavelength, averaged over all their orientations, for unpolarised light that falls face on. A single crystal 10 nm thick would pass 21 to 46%, depending on its orientation. A film whose grains are far smaller than its thickness would pass 33%, by Bruggeman's effective medium. We haven't tested either model of the grains against a measured film, and grains of a size between them can give a value outside both.", "The free electrons' plasma energy is 5.61 eV (4.3 across c and 7.6 along c). The plasmon is given for light polarised along c, where the crystal conducts best. That polarisation's ε₁ first rises through zero at 2.59 eV, but with an ε₂ of 4.5 that is too damped to count as a plasmon. With such a loss a zero counts only if its width is under a fifth of its energy, and this one's width is 1.38 eV. The lowest zero that is sharp, or has little loss, is the plasmon at 5.11 eV. By axis, the lowest plasmons are: none under 8 eV (a zero at 0.69 eV is too damped) across c and 5.11 eV (a zero at 2.59 eV is too damped) along c.", "Up to 8 eV, the mean ε₂ of the transitions between bands has local peaks of 20 at 1.0 eV, 24 at 1.8 eV and 11 at 3.8 eV. For light polarised along c, the ε₂ of the transitions between bands is already over 1 at 0.3 eV, the lowest energy that is looked at, so no onset is given. But it falls under 1 higher up. Counting only energies below 5 eV, it stays there longest from 0.48 eV, and that stretch ends at 1.99 eV. A clear window, in which it stays under 1 just above the plasmon, is looked for only where the plasmon lies under 5 eV.", "At 633 nm, by axis, ε is −10 + 31i across c and −7.5 + 1.7i along c. Depending on the polarisation, it reflects 67% across c and 86% along c, a contrast of 20 points by the unrounded values.", "Between 0.5 and 5 eV, a small sphere of it in water absorbs with its most prominent peak at 2.15 eV, where its cross-section for each volume is 42 μm² per μm³ and ε is −3.8 + 2.1i for the polarisation that absorbs most. By 5 eV that cross-section has risen further, to 89. The sphere's plasmon needs ε₁ near −3.5 and a small ε₂.", "From 0.70 eV to 1.83 eV, ε₁ is negative for one polarisation and positive for another, and that is the widest of several such stretches. But to count as hyperbolic it has to be larger in size than ε₂ in both, and no such range is 0.05 eV wide. Within that stretch it comes nearest at 1.32 eV, where ε is 14 + 23i across c and −27 + 3.2i along c.", "The remaining notes are on the crystal's structure and ground state.", "The crystal lies 23 meV per atom above another structure of this formula, one from our own calculations in space group Imm2."]}, "run_times": {"this_property": ["r²SCAN single point with independent-particle optics (3 atoms, 1,200 k-points, 43 bands, k·p interpolation between the k-points): 28 s on 4 vCPUs (Intel Xeon)."]}}